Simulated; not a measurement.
{"formula": "La3ONTe2", "space_group": "Pnma", "property": "relaxed structure and formation energy", "method": {"name": "r²SCAN+rVV10", "program": "dft"}, "notes": ["A learned potential took the relaxation's first steps, and DFT finished it. No distortion of lower symmetry was looked for, except any that an order of spins or orbitals brings, so the crystal may be unstable against one.", "The values with spin–orbit coupling rest on a further run, with no atom moved. All the others leave it out.", "The hull is built from a list of measured and predicted phases of these elements, in the same method. Most of those were relaxed by a learned potential and then loosely by DFT, which in a few left the potential's cell as it was.", "A label such as La1 counts that element's sites, in the structure's order.", "Our list of phases has no other structure of this formula, so none was compared.", "The gap in r²SCAN+rVV10 is typically 20 to 30% too narrow, by our tests.", "With spin–orbit coupling a gap in r²SCAN+rVV10 is usually too narrow, so it needn't be nearer the real one than the gap without."], "caution": "Some of these results are doubtful; see the notes after them.", "values": {"formation_energy_eV_per_atom": -2.42, "energy_above_hull_meV_per_atom": 12, "cohesive_energy_eV_per_atom": 6.04, "band_gap_eV": 1.69, "gap_is_direct": true, "least_direct_gap_eV": 1.69, "density_g_per_cm3": 6.19, "volume_Å3_per_atom": 26.9, "magnetic_order": "none", "formation_energy_with_spin_orbit_eV_per_atom": -2.417, "band_gap_with_spin_orbit_eV": 1.53, "least_direct_gap_with_spin_orbit_eV": 1.53, "dimensions_of_bonding": 3, "is_polar": false, "nearest_neighbours_Å": {"La–N": 2.23, "La–O": 2.33, "La–Te": 3.22}, "neighbours": {"La1": "3 O (1 at 2.40 and 2 at 2.43 Å), 1 N at 2.46 Å and 4 Te (2 at 3.56 and 2 at 3.58 Å) [LaO₃NTe₄ square antiprism; 1 more Te at 4.28 Å]", "La2": "1 O at 2.33 Å, 2 N at 2.44 Å, 4 Te (1 at 3.41, 2 at 3.56 and 1 at 3.70 Å) and 2 La at 3.72 Å [1 more Te at 4.34 Å]", "La3": "1 N at 2.23 Å and 5 Te (2 at 3.22, 2 at 3.25 and 1 at 3.41 Å) [LaNTe₅ octahedron, uneven bonds, angles 82 to 97°]", "O": "4 La (1 at 2.33, 1 at 2.40 and 2 at 2.43 Å)", "N": "4 La (1 at 2.23, 2 at 2.44 and 1 at 2.46 Å)", "Te1": "7 La (2 at 3.22, 4 at 3.56 and 1 at 3.70 Å)", "Te2": "6 La (2 at 3.25, 2 at 3.41 and 2 at 3.58 Å)"}, "lowest_mixture_of_other_formulas": [{"formula": "La4N2Te3", "space_group": "Pnma", "share_of_atoms": 0.643, "formation_energy_eV_per_atom": -1.927, "structure_is_from": "the Materials Project"}, {"formula": "La2O2Te", "space_group": "I4/mmm", "share_of_atoms": 0.357, "formation_energy_eV_per_atom": -3.34, "structure_is_from": "the Materials Project"}], "energy_above_that_mixture_meV_per_atom": 12}, "structure": {"cell": {"a": 13.969, "b": 4.268, "c": 12.632}, "sites": [["La", "4c", 0.0261, 0.25, 0.1214], ["La", "4c", 0.1908, 0.25, 0.8502], ["La", "4c", 0.3941, 0.25, 0.1116], ["O", "4c", 0.0413, 0.25, 0.9321], ["N", "4c", 0.3708, 0.25, 0.2862], ["Te", "4c", 0.2749, 0.25, 0.5721], ["Te", "4c", 0.4351, 0.25, 0.8453]], "relaxed_in": "r²SCAN+rVV10", "before_relaxation": {"source": "a guess, made by putting other elements into another crystal's structure, and relaxing or resizing it with learned potentials", "space_group": "Pnma", "cell": {"a": 14.026, "b": 4.262, "c": 12.643}, "sites": [["La", "4c", 0.0283, 0.25, 0.1214], ["La", "4c", 0.1885, 0.25, 0.852], ["La", "4c", 0.3952, 0.25, 0.1135], ["O", "4c", 0.0392, 0.25, 0.9327], ["N", "4c", 0.3725, 0.25, 0.2882], ["Te", "4c", 0.2731, 0.25, 0.5738], ["Te", "4c", 0.4335, 0.25, 0.8465]]}}, "notes_on_the_results": {"notes": ["Through its 3 O, 1 N and 4 Te, La1 shares faces with 4 La, edges with 7 La, and corners with 8 La. Through its 1 O, 2 N and 4 Te, La2 shares faces with 2 La, edges with 8 La, and corners with 10 La. Through its 1 N and 5 Te, La3 shares faces with 2 La, edges with 7 La, and corners with 10 La (La–Te–La 114 to 160°).", "The formation energy is relative to double hcp La, O₂ molecules, N₂ molecules and trigonal Te.", "The relaxed crystal is itself among the listed phases, one built by analogy with a form of Gd₃ONTe₂.", "No moments survive from a start with parallel spins.", "The band gap is direct, at a point near k = (0, 0, 0.33). The conduction bands are as low at Γ, to within 0.01 eV. Here k is in the reciprocal axes of the conventional cell.", "Its band edges weren't searched for again with spin–orbit coupling, so its gap with that may be too wide."], "on_the_method": {"known_error": "On compounds with a large volume per atom in our tests, it missed measured formation enthalpies by 0.06 eV per atom and volumes by 1.7% on average. Its competing phases and elements may have used any of our builds. Put on one zero, their energies agreed within 0.13 meV per atom in nine of ten, but about one magnetic run in fifty ended in another state."}}, "run_times": {"relaxation_and_ground_state": ["The learned potential PET-MAD, first guess at the structure, which DFT may not use (28 atoms): 16 s on 4 vCPUs (AMD EPYC).", "r²SCAN+rVV10 single point, 2 runs (28 atoms): 12 s (12 k-points, spin-polarised) and 27 s (81 k-points) on 16 vCPUs.", "r²SCAN+rVV10 single point (28 atoms, 12 k-points): 27 s on 4 vCPUs (AMD EPYC).", "r²SCAN+rVV10 relaxation (28 atoms, 12 k-points, 6 steps): 19 s on 16 vCPUs (AMD EPYC).", "r²SCAN+rVV10 single point with band energies, 3 runs (28 atoms, 12 k-points): from 13 s (bands at 7 k-points) to 44 s (bands at 47 k-points) on 16 vCPUs (AMD EPYC), summing to 76 s.", "r²SCAN+rVV10+SOC single point with band energies (28 atoms, 12 k-points, bands at 13 k-points): 54 s on 16 vCPUs (AMD EPYC).", "Together these used 53 vCPU-minutes."]}}